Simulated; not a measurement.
{"formula": "Ba3AlSi2", "space_group": "P2_1/c", "property": "relaxed structure and formation energy", "method": {"name": "r²SCAN", "program": "dft", "known_error": "On alloys and other crystals with few anions or none in our tests, it missed measured formation enthalpies by 0.05 eV per atom and volumes by 1.5% on average. Its competing phases and elements may have used any of our builds. Put on one zero, their energies agreed within 0.13 meV per atom in nine of ten, but about one magnetic run in fifty ended in another state."}, "notes": ["The hull is built from a list of measured and predicted phases of these elements, in the same method. Most of those were relaxed by a learned potential and then loosely by DFT, which in a few left the potential's cell as it was.", "A label such as Ba1 counts that element's sites, in the structure's order.", "The formation energy is relative to bcc Ba, fcc Al and diamond Si.", "Our list of phases has no other structure of this formula, so none was compared."], "caution": "Some of these results are doubtful; see the notes after them.", "structure": {"cell": {"a": 8.921, "b": 9.969, "c": 10.446, "beta": 112.39}, "sites": [["Ba", "4e", 0.2052, 0.1916, 0.3253], ["Ba", "4e", 0.2372, 0.5373, 0.1531], ["Ba", "4e", 0.269, 0.5941, 0.5461], ["Al", "4e", 0.4188, 0.6117, 0.9134], ["Si", "4e", 0.1224, 0.6333, 0.8133], ["Si", "4e", 0.4322, 0.2127, 0.1462]], "relaxed_in": "r²SCAN", "before_relaxation": {"source": "a calculated one from the Alexandria database", "space_group": "P2_1/c", "cell": {"a": 8.922, "b": 10.01, "c": 10.446, "beta": 112.19}, "sites": [["Ba", "4e", 0.2045, 0.1909, 0.3265], ["Ba", "4e", 0.2377, 0.5363, 0.1529], ["Ba", "4e", 0.2705, 0.5944, 0.5471], ["Al", "4e", 0.4196, 0.6114, 0.9141], ["Si", "4e", 0.1222, 0.6341, 0.8137], ["Si", "4e", 0.4321, 0.2118, 0.1474]]}}, "values": {"formation_energy_eV_per_atom": -0.383, "energy_above_hull_meV_per_atom": 87, "cohesive_energy_eV_per_atom": 3.56, "band_gap_eV": 0.15, "gap_is_direct": false, "least_direct_gap_eV": 0.19, "density_g_per_cm3": 3.83, "volume_Å3_per_atom": 35.79, "magnetic_order": "none", "dimensions_of_bonding": 3, "is_polar": false, "nearest_neighbours_Å": {"Al–Si": 2.42, "Ba–Si": 3.23}, "neighbours": {"Ba1": "4 Si at 3.23 to 3.33 Å, 2 Al at 3.51 and 3.52 Å and 4 Ba at 3.95 to 4.32 Å", "Ba2": "5 Si at 3.38 to 3.99 Å, 2 Al at 3.54 and 3.71 Å and 6 Ba at 3.88 to 4.32 Å", "Ba3": "5 Si at 3.38 to 4.08 Å, 2 Al at 3.55 and 3.70 Å and 2 Ba at 3.88 and 4.05 Å [1 more Si at 4.63 Å]", "Al": "2 Si at 2.42 and 2.45 Å (116° apart), 1 Al at 2.89 Å and 6 Ba at 3.51 to 3.71 Å", "Si1": "1 Al at 2.45 Å and 7 Ba at 3.23 to 3.99 Å [1 more Ba at 4.63 Å]", "Si2": "1 Al at 2.42 Å and 7 Ba at 3.25 to 4.08 Å"}, "lowest_mixture_of_other_formulas": [{"formula": "Ba3Al2Si2", "space_group": "Immm", "share_of_atoms": 0.583, "formation_energy_eV_per_atom": -0.46, "structure_is_from": "the Materials Project"}, {"formula": "Ba3Si2", "space_group": "P4_32_12", "share_of_atoms": 0.417, "formation_energy_eV_per_atom": -0.484, "structure_is_by_analogy": true}], "energy_above_that_mixture_meV_per_atom": 87}, "notes_on_the_results": {"notes": ["DFT reaches this structure both by itself and after a learned potential has taken the relaxation's first steps. No distortion of lower symmetry was looked for, except any that an order of spins or orbitals brings, so the crystal may be unstable against one.", "With a gap as narrow as this crystal's, r²SCAN can put the wrong valley lowest, as it does in Ge.", "No moments survive from a start with parallel spins.", "The band gap is indirect, from the zone-boundary point k = (0.5, 0.5, 0) to the zone-boundary point k = (0.5, 0, 0). The least direct gap lies at a point near k = (0.5, 0.23, 0). Here k is in the reciprocal axes of the conventional cell.", "In r²SCAN, a gap as narrow as this crystal's is often half the real one, or less."]}, "run_times": {"relaxation_and_ground_state": ["The learned potential PET-MAD, first guess at the structure, which DFT may not use (24 atoms): 20 s on 4 vCPUs (AMD EPYC).", "r²SCAN single point, 3 runs (24 atoms, spin-polarised): from 6 s (16 k-points) to 13 s (16 k-points, light settings) on 16 vCPUs, summing to 26 s.", "r²SCAN single point (24 atoms, 16 k-points, light settings): 17 s on 4 vCPUs (Intel Xeon).", "r²SCAN relaxation, 3 runs (24 atoms): from 13 s (48 k-points, 2 steps) to 40 s (24 k-points, 9 steps) on 16 vCPUs (Intel Xeon), summing to 67 s.", "r²SCAN single point with band energies, 2 runs (24 atoms, 36 k-points): 26 s (bands at 30 k-points) and 57 s (bands at 84 k-points) on 16 vCPUs (Intel Xeon).", "Together these used 49 vCPU-minutes."]}}